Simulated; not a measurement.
{"material": "amorphous Ti₅₇Hf₂₆Ta₁₇ oxide", "nominal_atomic_percent": {"Hf": 8.43, "O": 67.59, "Ta": 5.51, "Ti": 18.48}, "how_its_cells_were_made": "The learned potential PET-MAD-S 1.6 cooled 6 melts of about 100 atoms (starting temperature 3000 to 4200 K) at 67 to 93 K/ps, with its pressure corrected to DFT's, to 45% of their starting temperature, and then to 300 K in a few ps. VASP, in r²SCAN+rVV10 without spin, then relaxed each glass's atoms and volume at 0 K. Springs kept the hot anions from pairing. So fast a quench leaves more disorder than a real glass has, and the composition may really crystallise or unmix.", "cell": "Number 5 of 6. One cell's values scatter about the glass's.", "atoms_in_the_cell": {"Hf": 8, "O": 67, "Ta": 6, "Ti": 18}, "structure": {"method": "A learned potential's quench, last relaxed in r²SCAN+rVV10 by our DFT code.", "cubic_cell_side_angstrom": 10.523, "positions_angstrom": {"Hf": [[5.87, 8.91, 4.68], [4.22, 5.03, 8.01], [1.59, 7.12, 10.3], [9.01, 10.39, 3.69], [7.55, 8.58, 7.86], [1.09, 7.55, 3.23], [4.12, 8.8, 1.58], [1.9, 2.91, 1.31]], "O": [[1.23, 1.02, 1.46], [4.2, 2.5, 0.99], [8.67, 4.85, 2.42], [10.44, 1.48, 3.68], [3.43, 8.16, 10.17], [6.7, 1.17, 0.31], [3.23, 0.68, 8.06], [0.05, 6.23, 9.39], [9.93, 0.81, 9.89], [4.08, 1.73, 5.89], [2.06, 3.32, 5.3], [9.78, 7.03, 3.69], [8.81, 10.15, 1.66], [0.37, 10.08, 7.49], [7.95, 7.09, 1.35], [7.99, 1.6, 3.55], [4.4, 4.68, 4.18], [7.0, 7.04, 9.12], [9.01, 1.7, 6.33], [2.65, 7.4, 1.87], [0.46, 6.39, 1.41], [5.09, 5.83, 9.84], [4.86, 3.46, 9.37], [5.65, 1.34, 8.15], [7.91, 9.32, 9.9], [4.19, 0.15, 0.34], [9.4, 7.84, 7.59], [5.82, 8.33, 0.58], [7.07, 5.92, 4.37], [1.7, 8.28, 5.13], [2.43, 2.39, 9.88], [8.44, 4.87, 10.24], [8.96, 2.61, 1.22], [7.61, 8.7, 3.6], [3.16, 10.18, 2.8], [8.36, 5.2, 7.3], [5.72, 5.06, 6.77], [8.18, 2.42, 8.62], [0.4, 3.76, 2.44], [3.01, 3.42, 7.65], [4.31, 7.12, 7.79], [1.78, 7.96, 7.79], [6.46, 4.0, 0.71], [6.74, 8.01, 6.14], [0.44, 9.56, 2.96], [8.98, 3.99, 4.85], [0.63, 4.56, 7.36], [2.03, 5.88, 3.92], [2.91, 5.79, 6.38], [5.29, 2.13, 3.46], [1.79, 0.62, 5.31], [2.57, 5.32, 9.41], [5.32, 5.81, 1.72], [0.19, 6.48, 6.03], [5.54, 9.32, 8.32], [0.81, 2.17, 7.79], [4.15, 9.17, 5.96], [8.13, 10.46, 7.71], [6.69, 2.94, 5.81], [6.26, 0.19, 5.76], [2.82, 2.1, 3.13], [0.55, 3.79, 10.48], [5.63, 10.11, 2.5], [3.08, 4.67, 1.65], [4.63, 7.67, 3.48], [0.74, 8.89, 0.13], [9.59, 9.41, 5.32]], "Ta": [[4.2, 1.58, 9.56], [6.96, 6.0, 0.22], [7.31, 4.72, 5.83], [9.22, 3.02, 3.29], [9.82, 0.96, 7.98], [7.7, 2.72, 10.43]], "Ti": [[7.14, 9.84, 0.77], [8.13, 6.85, 3.21], [2.23, 1.91, 6.59], [3.89, 5.94, 3.0], [10.51, 10.35, 0.77], [1.47, 5.11, 5.58], [3.99, 2.9, 4.44], [1.52, 3.83, 8.83], [4.47, 1.07, 2.27], [9.94, 5.99, 7.7], [5.01, 7.88, 9.3], [2.97, 7.73, 6.56], [9.96, 4.92, 1.06], [1.58, 0.52, 3.52], [4.58, 4.41, 0.56], [7.27, 1.53, 6.81], [0.2, 8.57, 6.39], [4.71, 0.16, 6.96]]}}, "density": {"method": "The volume that VASP's r²SCAN+rVV10 gave after the learned potential's quench.", "known_error": "It was 4% from the measured density (root mean square) in 45 oxide glasses and dense films.", "g_per_cm3": 6.34}, "thermal_conductivity": {"method": "Calculated by the harmonic theory of Allen and Feldman, in r²SCAN+rVV10 without spin, by our plane-wave PAW DFT code. That relaxed the cell's atoms again at its volume, to 0.003 eV/Å, and found its force constants by perturbation theory, at 500 eV and Γ. They were interpolated to 4×4×4 wavevectors, with the long-ranged forces of the Born charges. A mode's diffusivity sums its couplings to the others by the heat flux, and we gave that sum's delta function a Gaussian's standard deviation of 1.2 meV, which is four spacings of the lower half of the modes. The modes have Bose–Einstein statistics, and the structure is frozen at every temperature. Anharmonicity, the long free paths of sound waves, any electrons' heat and a film's interfaces are left out.", "known_error": "It usually reads low, and it failed its check on films. For about 55 bulk oxide glasses at room temperature, it gave a median 0.8 of the measured value, and 0.65 to 1.1 for eight in ten. About a quarter of those were measured as diffusivities, which we multiplied by our own heat capacities. For 19 oxide and nitride films the median was 0.8 too, but that range was 0.5 to 1.6, and it predicted the changes between one laboratory's films no better than assuming none. In–Zn and In–Ga–Zn oxides read 0.45 to 0.75, and no oxide of Hf or Zr could be checked. Other temperatures are nearly unchecked, and the cold values can be much lower still, as Si₃N₄'s was at 100 K.", "cautions": ["Some of these results are doubtful; see the notes after them."], "at_300_k_w_per_m_k": 0.892, "along_x_y_and_z_at_300_k_w_per_m_k": [0.845, 0.919, 0.91], "by_temperature_w_per_m_k": {"100 K": 0.403, "150 K": 0.585, "200 K": 0.721, "250 K": 0.82, "300 K": 0.892, "400 K": 0.983, "500 K": 1.03, "600 K": 1.07}, "notes_on_the_results": {"cautions": ["In this cell, some interpolated modes away from Γ are imaginary, and are left out."]}}, "dielectric_response": {"method": "Perturbation theory in r²SCAN+rVV10 by our DFT code, on a shifted 2×2×2 mesh, with the ions' part from the harmonic modes at Γ. One soft mode can dominate that part in a cell.", "known_error": "These weren't themselves checked against measurements. In 356 oxide cells both constants were a median 2% above those of a method in VASP, whose static constant erred by about 25% against measured oxides. That one was 1.6 to 1.8 times too high for five of nine films with much La or Zr, and only 0.4 to 0.6 of the four highest measured constants, those of Nb₂O₅, SrTa₂O₆, LaLuO₃ and a bismuth borate.", "electronic_dielectric_constant": 5.08, "static_dielectric_constant": 28.0, "mean_born_charges_e": {"Hf": 5.58, "O": -2.58, "Ta": 6.16, "Ti": 5.08}}, "run_times": ["r²SCAN+rVV10 relaxation, perturbation theory with a field and Allen–Feldman sums in our DFT code (99 atoms): 748 s on 16 vCPUs (AMD EPYC)."]}